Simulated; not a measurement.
{"formula": "Mg3Rh4Bi", "space_group": "R-3m", "property": "electric field gradients and quadrupole couplings", "method": {"name": "r²SCAN", "program": "dft", "known_error": "In our tests on 74 crystals, 83 quadrupole couplings of various elements lay typically 10% from the measured ones, and within 25% four times in five, though small ones can be far off."}, "notes": ["The gradients are for atoms at rest. Vzz is the tensor's principal value of largest size. A coupling is the size of eQVzz/h, for the isotope's tabulated quadrupole moment Q (Stone, IAEA, INDC(NDS)-0833, 2021, and for Bi arXiv:2503.19488). A site's number counts its element's sites in the structure's order. The gradients are calculated with harder PAW data than usual, which can change the gradients at elements other than Bi by about a tenth.", "Spin–orbit coupling is left out, which can move the gradients at and beside Bi. In our tests it moved some heavy elements' by next to nothing, and Bi's in Bi₂Se₃ by over half."], "caution": "The crystal's structure or ground state is in some doubt; see the notes after the results.", "structure": {"cell": {"a": 4.46, "c": 21.844}, "sites": [["Mg", "3a", 0, 0, 0], ["Mg", "6c", 0, 0, 0.2557], ["Rh", "6c", 0, 0, 0.1255], ["Rh", "6c", 0, 0, 0.3761], ["Bi", "3b", 0, 0, 0.5]], "relaxed_in": "r²SCAN", "starting_structure": "a calculated one from the Alexandria database"}, "values": {"sites": {"Mg1": {"Vzz_1e21_V_per_m2": -0.05, "asymmetry": 0.0, "isotope": "25Mg", "quadrupole_coupling_size_MHz": 0.224, "highest_NQR_line_MHz": 0.067}, "Mg2": {"Vzz_1e21_V_per_m2": 0.32, "asymmetry": 0.0, "isotope": "25Mg", "quadrupole_coupling_size_MHz": 1.56, "highest_NQR_line_MHz": 0.469}, "Rh1": {"Vzz_1e21_V_per_m2": -2.02, "asymmetry": 0.0}, "Rh2": {"Vzz_1e21_V_per_m2": 2.08, "asymmetry": 0.0}, "Bi": {"Vzz_1e21_V_per_m2": -2.71, "asymmetry": 0.0, "Vzz_axis": "along c (towards a neighbouring Rh)", "isotope": "209Bi", "quadrupole_coupling_size_MHz": 27.7, "highest_NQR_line_MHz": 4.61}}}, "ground_state": {"method": "r²SCAN", "program": "dft", "energy_above_hull_meV_per_atom": 18, "magnetic_order": "none"}, "notes_on_the_results": {"notes": ["By Löwdin's projections, Bi's p orbital along the axis of Vzz holds 1.14 electrons, and the two across it 1.15 each on average. These counts move charge from anions to cations, so they compare only between sites with like neighbours, and to about 0.03 electron. In our tests an imbalance of under 0.2 electron followed the gradient poorly.", "At Mg1, Mg2, Rh1 and Rh2, a coarser mesh of k-points may change the gradient by up to a quarter, or by 0.04 × 10²¹ V/m² where it is small.", "The remaining notes are on the crystal's structure and ground state.", "The crystal lies 18 meV per atom above another structure of this formula, one from our own calculations in space group Im-3m."]}, "run_times": {"this_property": ["r²SCAN single point with electric field gradients (8 atoms, 2,916 k-points, 800 eV cutoff): 26 s on 16 vCPUs (AMD EPYC).", "r²SCAN single point with electric field gradients (8 atoms, 1,372 k-points, 800 eV cutoff): 49 s on 4 vCPUs (AMD EPYC).", "r²SCAN single point (8 atoms, 864 k-points): 21 s on 4 vCPUs (AMD EPYC).", "Together these used 12 vCPU-minutes."]}}